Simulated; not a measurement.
{"formula": "Ba4GeAs3P", "space_group": "P-43n", "property": "random alloy", "of": {"alloy": "Ba4Ge(As1-xPx)4", "x": 0.25}, "method": {"name": "r²SCAN+rVV10 on a special quasirandom cell of 72 atoms, at 0 K and without the entropy of mixing; the gap is HSE06's without spin–orbit coupling, from that cell's highest filled level to its lowest empty one", "program": "The DFT code, and icet 4.0 for the arrangement", "known_error": "In our tests on 150 semiconductors to which it gave 1 to 4 eV, HSE06 missed the measured gap by 0.3 eV on average, and was up to about 1 eV too narrow in ionic ones."}, "notes": ["The gap is that of one small arrangement, whose outermost levels may lie on a few atoms, so it can differ in a larger cell.", "Neither end member was found to have moments, and the cell was calculated without spin.", "P is spread evenly over 2 kinds of site, though real atoms may prefer one."], "values": {"band_gap_eV": 1.49, "mixing_energy_meV_per_atom": 1.6, "interaction_parameter_eV_per_shared_site": 0.019, "formation_energy_eV_per_atom": -1.194, "density_g_per_cm3": 4.93, "volume_Å3_per_atom": 32.85, "volume_above_vegards_law_percent": 0.0, "mean_nearest_neighbour_distances_Å": {"Ge–As": 2.48, "Ge–P": 2.37}}, "structure": {"cell": {"a": 13.324}, "sites": [["Ba", "8e", 0.1441, 0.1441, 0.1441], ["Ba", "24i", 0.0964, 0.3559, 0.8683], ["Ge", "2a", 0, 0, 0], ["Ge", "6c", 0.25, 0.5, 0], [{"As": 0.75, "P": 0.25}, "8e", 0.3941, 0.3941, 0.3941], [{"As": 0.75, "P": 0.25}, "24i", 0.1047, 0.3503, 0.6139]], "relaxed_in": "r²SCAN+rVV10", "starting_structure": "one between the relaxed Ba4GeAs4 and Ba4GeP4, both begun in the structure of Ba4GeAs4, which is a measured one from the Crystallography Open Database"}, "ground_state": {"method": "r²SCAN+rVV10", "program": "dft", "energy_above_hull_meV_per_atom": 2}, "notes_on_the_results": {"notes": ["The distances are means over each shared site's nearest atom.", "The structure is the supercell's average, in Ba4GeAs4's symmetry, and the atoms lie up to 0.08 Å from its sites. A learned potential took the relaxation's first steps, and DFT finished it.", "The formation energy is relative to bcc Ba, diamond Ge, grey As and black P (measured enthalpies usually start from red P or else from white P, which lies higher)."]}, "run_times": {"this_property": ["The learned potential PET-MAD, first guess at the structure, which DFT may not use, 2 runs (72 atoms): 12 to 16 s each on 4 vCPUs (Intel Xeon).", "r²SCAN+rVV10 single point (72 atoms, 4 k-points, spin-polarised): 2.1 min on 4 vCPUs (Intel Xeon 6975P-C).", "r²SCAN+rVV10 single point, 4 runs (72 atoms): from 15 s (4 k-points, spin-polarised) to 67 s (3×3×3 k-mesh) on 16 vCPUs, summing to 2.8 min.", "r²SCAN+rVV10 relaxation (72 atoms, 4 k-points, 5 steps): 2.0 min on 4 vCPUs (Intel Xeon Platinum 8488C).", "r²SCAN+rVV10 relaxation, 2 runs (72 atoms, 4 k-points): 21 s (5 steps) and 45 s (4 steps) on 16 vCPUs (Intel Xeon).", "r²SCAN+rVV10 single point with band energies (72 atoms, 4 k-points, bands at 21 k-points): 8 s on one H100 GPU.", "r²SCAN+rVV10 single point with band energies, 6 runs (72 atoms, 4 k-points): from 39 s (bands at 7 k-points) to 12 min (bands at 64 k-points) on 16 vCPUs, summing to 26 min.", "The learned potential PET-MAD, relaxations of the shaken end members, with the choice of their supercell (72 atoms): 46 s on 4 vCPUs (Intel Xeon).", "icet and the learned potential PET-MAD, search for a special quasirandom structure, and its relaxation to start DFT from (72 atoms): 54 s on 4 vCPUs (Intel Xeon).", "HSE06 single point with band energies (72 atoms, 2 k-points, bands at 3 k-points): 5.0 min on 32 vCPUs (Intel Xeon).", "Together these used 11 vCPU-hours and 8 s of an H100.", "Its runs, timed or not, include those on its pure end members."]}}